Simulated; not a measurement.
{"series": "β-Hydride elimination from nPr in MH2(nPr), in the gas", "what_changes": "the central atom, M", "about": "These values are gathered from the members' own records, and the series may have further members that aren't given here. A pair of members is compared in the methods that have both. The methods disagree on it if two put it in opposite orders, each by more than any stated margin, and it's otherwise too close to tell if one is within that margin. Signs are counted likewise. A percentage is null where the mean size is within the margin. Agreement between methods doesn't show that they're right.", "quantities": [{"quantity": "the reaction's enthalpy at 298 K, in kJ/mol", "methods_and_checks": ["Single points, in Gaussian bases, on PBE0-D3(BJ) structures, with shared vibrational and spin–orbit terms. CCSD(T) is in a triple-zeta basis, with MP2's correction to quadruple zeta. A member may never have been made. The check that follows covers only the members that are marked as within it. On 16 measured enthalpies of reductive elimination (of H2, CH4, SiH4 or a halogen, mostly from groups 13 and 14), ωB97M-V is off by a mean of 11 kJ/mol (3.7%), and passes the marks that were set beforehand."], "members": [{"member": "BH2(nPr)", "ωB97M-V": 130.7, "PBE0-D3(BJ)": 144.2, "r²SCAN-D4": 136.0, "ωB97M(2)": 130.1, "CCSD(T)": 123.7}, {"member": "AlH2(nPr)", "ωB97M-V": 111.2, "PBE0-D3(BJ)": 122.6, "r²SCAN-D4": 114.9, "ωB97M(2)": 110.4, "CCSD(T)": 106.0}, {"member": "GaH2(nPr)", "ωB97M-V": 101.0, "PBE0-D3(BJ)": 112.8, "r²SCAN-D4": 104.5, "ωB97M(2)": 103.6, "CCSD(T)": 102.1}, {"member": "InH2(nPr)", "ωB97M-V": 89.1, "PBE0-D3(BJ)": 100.4, "r²SCAN-D4": 92.1, "ωB97M(2)": 92.6, "CCSD(T)": 91.3}, {"member": "PH2(nPr)", "ωB97M-V": 89.7, "PBE0-D3(BJ)": 102.0, "r²SCAN-D4": 92.0, "ωB97M(2)": 91.6, "CCSD(T)": 86.9}, {"member": "AsH2(nPr)", "ωB97M-V": 86.2, "PBE0-D3(BJ)": 98.1, "r²SCAN-D4": 88.4, "ωB97M(2)": 89.9, "CCSD(T)": 86.0}, {"member": "SbH2(nPr)", "ωB97M-V": 89.8, "PBE0-D3(BJ)": 101.4, "r²SCAN-D4": 92.4, "ωB97M(2)": 93.8, "CCSD(T)": 91.0}, {"member": "BiH2(nPr)", "ωB97M-V": 87.1, "PBE0-D3(BJ)": 99.0, "r²SCAN-D4": 91.0, "ωB97M(2)": 92.4, "CCSD(T)": 90.0}], "agreement": {"margin": 4.0, "all methods": {"on_each_member's_sign": {"agree": 8, "disagree": 0}, "on_each_pair's_order": {"agree": 17, "disagree": 0, "too_close_to_tell": 11}}, "PBE0-D3(BJ) against ωB97M-V": {"on_each_member's_sign": {"agree": 8, "disagree": 0}, "on_each_pair's_order": {"agree": 18, "disagree": 0, "too_close_to_tell": 10}, "mean_difference": 12.0, "mean_absolute_difference_as_percent_of_the_mean_size": 12.2, "mean_absolute_difference_in_changes_between_members_as_percent_of_their_mean_size": 4.5}, "r²SCAN-D4 against ωB97M-V": {"on_each_member's_sign": {"agree": 8, "disagree": 0}, "on_each_pair's_order": {"agree": 18, "disagree": 0, "too_close_to_tell": 10}, "mean_difference": 3.31, "mean_absolute_difference_as_percent_of_the_mean_size": 3.4, "mean_absolute_difference_in_changes_between_members_as_percent_of_their_mean_size": 7.2}, "ωB97M(2) against ωB97M-V": {"on_each_member's_sign": {"agree": 8, "disagree": 0}, "on_each_pair's_order": {"agree": 18, "disagree": 0, "too_close_to_tell": 10}, "mean_difference": 2.45, "mean_absolute_difference_as_percent_of_the_mean_size": 2.9, "mean_absolute_difference_in_changes_between_members_as_percent_of_their_mean_size": 15.4}, "CCSD(T) against ωB97M-V": {"on_each_member's_sign": {"agree": 8, "disagree": 0}, "on_each_pair's_order": {"agree": 17, "disagree": 0, "too_close_to_tell": 11}, "mean_difference": -0.975, "mean_absolute_difference_as_percent_of_the_mean_size": 2.9, "mean_absolute_difference_in_changes_between_members_as_percent_of_their_mean_size": 25.6}}}, {"quantity": "the saddle point's enthalpy over the separate reactants at 298 K, in kJ/mol", "methods_and_checks": ["Single points, in Gaussian bases, on PBE0-D3(BJ) structures, with shared vibrational and spin–orbit terms. CCSD(T) is in a triple-zeta basis, with MP2's correction to quadruple zeta. A member may never have been made. The check that follows covers only the members that are marked as within it. A check on 9 measured activation energies (of β-hydride elimination from alkyls of B, Al and Ga, and of the decay of SiH4, Si2H6 and GeH4) missed its marks, as only 5 gave a saddle in PBE0. With ωB97M-V added for such saddles, 9 of the same cases give one, and ωB97M-V is off by a mean of 10 kJ/mol (6.3%), and most on Si2H6, whose saddle lies under its products. Its changes between like molecules are 83% off, and too few are clear for a verdict."], "members": [{"member": "AlH2(nPr)", "note": "It's within the check. In enthalpy the saddle lies below the separate products, so parting those takes more than this barrier.", "ωB97M-V": 105.4, "PBE0-D3(BJ)": 97.4, "r²SCAN-D4": 84.4, "ωB97M(2)": 110.1, "CCSD(T)": 109.3}, {"member": "GaH2(nPr)", "note": "It's within the check.", "ωB97M-V": 124.0, "PBE0-D3(BJ)": 117.6, "r²SCAN-D4": 102.7, "ωB97M(2)": 124.3, "CCSD(T)": 122.7}, {"member": "InH2(nPr)", "ωB97M-V": 135.4, "PBE0-D3(BJ)": 130.7, "r²SCAN-D4": 116.9, "ωB97M(2)": 135.5, "CCSD(T)": 135.8}, {"member": "PH2(nPr)", "ωB97M-V": 299.0, "PBE0-D3(BJ)": 280.5, "r²SCAN-D4": 265.3, "ωB97M(2)": 299.7, "CCSD(T)": 288.0}, {"member": "AsH2(nPr)", "ωB97M-V": 273.0, "PBE0-D3(BJ)": 252.6, "r²SCAN-D4": 237.4, "ωB97M(2)": 273.6, "CCSD(T)": 257.6}, {"member": "SbH2(nPr)", "ωB97M-V": 254.0, "PBE0-D3(BJ)": 231.6, "r²SCAN-D4": 216.7, "ωB97M(2)": 253.0, "CCSD(T)": 235.2}], "agreement": {"margin": 4.0, "all methods": {"on_each_member's_sign": {"agree": 6, "disagree": 0}, "on_each_pair's_order": {"agree": 15, "disagree": 0}}, "PBE0-D3(BJ) against ωB97M-V": {"on_each_member's_sign": {"agree": 6, "disagree": 0}, "on_each_pair's_order": {"agree": 15, "disagree": 0}, "mean_difference": -13.4, "mean_absolute_difference_as_percent_of_the_mean_size": 6.8, "mean_absolute_difference_in_changes_between_members_as_percent_of_their_mean_size": 9.2}, "r²SCAN-D4 against ωB97M-V": {"on_each_member's_sign": {"agree": 6, "disagree": 0}, "on_each_pair's_order": {"agree": 15, "disagree": 0}, "mean_difference": -27.9, "mean_absolute_difference_as_percent_of_the_mean_size": 14.1, "mean_absolute_difference_in_changes_between_members_as_percent_of_their_mean_size": 9.8}, "ωB97M(2) against ωB97M-V": {"on_each_member's_sign": {"agree": 6, "disagree": 0}, "on_each_pair's_order": {"agree": 15, "disagree": 0}, "mean_difference": 0.9, "mean_absolute_difference_as_percent_of_the_mean_size": 0.6, "mean_absolute_difference_in_changes_between_members_as_percent_of_their_mean_size": 2.0}, "CCSD(T) against ωB97M-V": {"on_each_member's_sign": {"agree": 6, "disagree": 0}, "on_each_pair's_order": {"agree": 15, "disagree": 0}, "mean_difference": -7.03, "mean_absolute_difference_as_percent_of_the_mean_size": 4.3, "mean_absolute_difference_in_changes_between_members_as_percent_of_their_mean_size": 11.1}}}]}